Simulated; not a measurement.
{"formula": "Sr2CrPt3As4", "space_group": "P-4m2", "property": "orbital make-up of the electronic states", "method": {"name": "r²SCAN, with Löwdin's projections of the states", "program": "our DFT code", "known_error": "In our tests on 61 crystals, our DFT code and VASP agreed within 0.05 eV on a centre and 1 point on a share nine times in ten, but another choice of orbitals often changes a share by 10 to 60% of itself, and typically moves a centre by 0.1 eV, or by 0.3 for an early metal's d and 0.7 for a metal's p."}, "notes": ["Our DFT code projects the states on free atoms' orbitals, made orthogonal by Löwdin's method, and our own script averages over energy, so counts and shares are approximate.", "A shell's centre is the mean energy of the middle 80% of its filled states, over all its element's atoms, and its marks are the means around their 10% and 90% points. Its count includes its share of the bonds, so a formally empty shell has one too.", "Energies are from the Fermi level, and states are counted down to −12 eV, or −17 for Cr 3d, As 4s and As 4p. A shell may have gaps between its marks, so its centre is a mean and needn't be a level. Weight in a distant band can pull a mark far out, and the centre too.", "Densities of states are of both spins, and are converged to about 5%, except beside narrow peaks and in dips. Those at the Fermi level are averaged over about 0.1 eV, so beside a steep edge they take in its tail.", "The rest of the states lies in shells that aren't named, such as most elements' outer s, or in no orbital, as between the atoms. Most metals' empty p shells aren't projected on, so their neighbours' counts and shares take in part of that weight.", "The empty d shell of Sr is projected on for the shares, and not for the counts.", "The d shell of Sr is wide enough to take in part of the neighbours' states, so its weight at the Fermi level can be too high.", "These states are calculated without spin–orbit coupling, which would split Pt 5d.", "The remaining notes are on the crystal's structure and ground state.", "r²SCAN puts the magnetic metals Cr, Fe and Co too low in energy beside many of their compounds, so one that has been made can seem unstable, most of all where that element is among its competing phases.", "r²SCAN can give a metal moments that are too large, or that the real one lacks, and can choose the wrong order."], "caution": "The crystal's structure or ground state is in some doubt; see the notes after the results.", "structure": {"cell": {"a": 4.399, "c": 10.356}, "sites": [["Sr", "2g", 0, 0.5, 0.2555], ["Cr", "1a", 0, 0, 0], ["Pt", "1b", 0.5, 0.5, 0], ["Pt", "2g", 0, 0.5, 0.6187], ["As", "1c", 0.5, 0.5, 0.5], ["As", "1d", 0, 0, 0.5], ["As", "2g", 0, 0.5, 0.863]], "relaxed_in": "r²SCAN", "starting_structure": "a calculated one from the Alexandria database"}, "values": {"filled_shells": {"Cr 3d": {"electrons_per_atom": 5.0, "centre_eV": -1.88, "lower_mark_eV": -4.1, "upper_mark_eV": -0.5}, "Pt 5d": {"electrons_per_atom": 9.0, "centre_eV": -3.73, "lower_mark_eV": -5.7, "upper_mark_eV": -1.6}, "As 4s": {"electrons_per_atom": 1.7, "centre_eV": -11.53, "lower_mark_eV": -13.1, "upper_mark_eV": -4.7}, "As 4p": {"electrons_per_atom": 3.8, "centre_eV": -3.99, "lower_mark_eV": -6.6, "upper_mark_eV": -0.8}}, "states_at_the_fermi_level_per_eV_per_atom": 0.28, "mean_states_per_eV_per_atom_in_ranges_from_the_fermi_level": {"−1.5 to 0 eV": 0.54, "−0.3 to 0 eV": 0.35, "0 to 0.3 eV": 0.31, "0 to 1.5 eV": 0.31}, "shares_at_the_fermi_level_percent": {"As 4p": 35, "Pt 5d": 24, "Cr 3d": 20, "Sr 4d": 10, "As 4s": 5, "the rest": 7}, "states_at_the_fermi_level_per_eV_per_atom_of_its_element": {"Sr 4d": 0.14, "Cr 3d": 0.56, "Pt 5d": 0.23, "As 4s": 0.032, "As 4p": 0.24}}, "ground_state": {"method": "r²SCAN", "program": "our DFT code", "energy_above_hull_meV_per_atom": 78, "magnetic_order": "antiferromagnetic"}, "notes_on_the_results": {"notes": ["Within 1.5 eV of the Fermi level the density of states, per eV and atom and averaged over about 0.1 eV, is highest (0.82) at the lower end of that range. Within 1.5 eV of the Fermi level it is lowest (0.20) at the upper end of that range.", "The remaining notes are on the crystal's structure and ground state.", "In its magnetic order, a distortion shifts atoms by up to 0.03 Å, which is averaged out in the structure that is given."]}, "run_times": {"this_property": ["Our DFT code, r²SCAN single point with density of states, 2 runs (20 atoms, 128 k-points, 840-point k-mesh for the density of states, spin-polarised): 3.2 to 3.3 min each on 16 vCPUs (AMD EPYC).", "Of these, the runs added for the analysis of the shells (methods run: r²SCAN) used 53 vCPU-minutes.", "Of these, the runs added for the analysis of the Fermi level (methods run: r²SCAN) used 52 vCPU-minutes.", "A calculation may also rest on runs that weren't added for it."]}}